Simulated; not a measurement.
{"formula": "GdCoGa5", "space_group": "P4/mmm", "property": "Bader charges", "method": {"name": "r²SCAN, with Bader's analysis of the density", "program": "our DFT code", "known_error": "In our tests on over 100 crystals, our DFT code's and VASP's mean charges of an element differed by 0.01 e in the median, and by about 0.3 e at most, in perchlorates, where our DFT code's match a calculation with all the electrons."}, "notes": ["Sites are numbered by element in the order of the structure's list, and are given only where an element's atoms differ by 0.05 e or more.", "A Bader charge is not an oxidation state: in a salt it's usually smaller, and in an alloy it also counts how the atoms share the space.", "Our own script averages the atoms' charges, and gives any maximum of the density on a bond between two like atoms of a non-metal or metalloid to those atoms.", "Electrons between the atoms, as in an electride, count as an atom's unless the density has a maximum there.", "The remaining notes are on the crystal's structure and ground state.", "r²SCAN can choose the wrong magnetic order in a metal."], "structure": {"cell": {"a": 4.2, "c": 6.785}, "sites": [["Gd", "1a", 0, 0, 0], ["Co", "1b", 0, 0, 0.5], ["Ga", "1c", 0.5, 0.5, 0], ["Ga", "4i", 0, 0.5, 0.3129]], "relaxed_in": "r²SCAN", "starting_structure": "a calculated one from the Open Quantum Materials Database"}, "values": {"mean_charges_e": {"Gd": 1.31, "Co": -0.56, "Ga": -0.15}, "charges_of_unlike_sites_e": {"Ga1": -0.5, "Ga2": -0.06}, "mean_basin_volumes_Å3": {"Gd": 16.6, "Co": 14.0, "Ga": 17.8}}, "ground_state": {"method": "r²SCAN", "program": "our DFT code", "energy_above_hull_meV_per_atom": 0, "magnetic_order": "antiferromagnetic"}, "run_times": {"this_property": ["Our DFT code, r²SCAN single point with Bader charges (14 atoms, 360 k-points, spin-polarised): 47 s on 16 vCPUs (AMD EPYC)."]}}